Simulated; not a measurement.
{"formula": "FeCr2S4", "space_group": "Fd-3m", "property": "relaxed structure and ground state", "method": {"name": "PBE", "program": "dft", "in_general": "The crystal is relaxed with density functional theory in a plane-wave PAW code, using PBE, a GGA functional, with spin. DFT starts from a learned potential's guess (PET-MAD or PET-OMat) where that lies near the starting structure, and from the starting structure too where the guess goes far. A few collinear magnetic orders are tried wherever a moment survives, and the relaxation keeps the starting symmetry unless such an order lowers it. All this is at 0 K, for perfectly ordered crystals, without zero-point energy, spin–orbit coupling, a Hubbard U or long-range dispersion forces.", "caveats": ["The ground state's runs didn't search the filling of the open d or f shell, so a state of lower energy, perhaps with a gap, may have been missed."]}, "structure": {"origin_choice": 2, "cell": {"a": 9.897}, "sites": [["Fe", "8a", 0.125, 0.125, 0.125], ["Cr", "16d", 0.5, 0.5, 0.5], ["S", "32e", 0.2579, 0.2579, 0.2579]], "relaxed_in": "PBE", "starting_structure": "a measured one from the Crystallography Open Database", "before_relaxation": {"space_group": "Fd-3m", "origin_choice": 2, "cell": {"a": 9.998}, "sites": [["Fe", "8a", 0.125, 0.125, 0.125], ["Cr", "16d", 0.5, 0.5, 0.5], ["S", "32e", 0.258, 0.258, 0.258]]}}, "values": {"volume_Å3_per_atom": 17.31, "density_g_per_cm3": 3.95, "formation_energy_eV_per_atom": -0.632, "band_gap_eV": 0.0, "magnetic_order": "ferrimagnetic", "net_spin_moment_μB_per_formula_unit": 2.0, "largest_atomic_spin_moment_μB": 2.93}, "measured": ["Measured at an unlisted temperature: a = 9.998 Å (Riedel et al., Journal of Solid State Chemistry, 1981; COD 9012149). The relaxed volume is 3.0% smaller. In the measured cell, the relaxed fractional coordinates put every atom within 0.01 Å of its measured place."], "notes_on_the_results": {"notes": ["Relaxed FeCr₂S₄: space group Fd-3m, 14 atoms in the primitive cell, 17.31 Å³ per atom, 3.95 g/cm³", "Neighbours: Fe has 4 S at 2.28 Å [FeS₄ tetrahedron]. Cr has 6 S at 2.40 Å [CrS₆ octahedron, angles 86 to 94°]. S has 1 Fe at 2.28 Å and 3 Cr at 2.40 Å. The shortest Cr–Cr distance is 3.50 Å.", "Formation energy: −0.632 eV per atom, from ferromagnetic bcc Fe (space group Im-3m), antiferromagnetic bcc Cr (space group Im-3m) and orthorhombic S₈ (space group Fddd).", "Magnetism: ferrimagnetic, with a net moment of 2.00 μB per formula unit (μ₀M = 0.192 T). Spins are parallel out to 3.50 Å, and opposed in all of the Cr–Fe pairs at 4.10 Å and in none of the Fe–Fe pairs at 4.29 Å. The moments within atomic spheres, whose radii are about 0.4 of each atom's shortest bond and so grow with it, are Fe −2.93, Cr 2.54, S −0.10 μB.", "This is the lowest state found from 18 collinear starts. On the structure relaxed from parallel spins, rougher runs with fewer k-points give the states these energies in meV per Fe or Cr atom, by the share of pairs that are opposed: this order (none of Cr–Cr at 3.54 Å and all of Cr–Fe at 4.15 Å), −138; half of Cr–Cr at 3.54 Å and 3/4 of Cr–Fe at 4.15 Å, −102; none of Cr–Cr at 3.54 Å and half of Cr–Fe at 4.15 Å, −87; parallel, 0. With each relaxed and with the full k-points, this state lies 149 meV per Fe or Cr atom below parallel spins. The list leaves out further states, from −81 up.", "Band gap (PBE): none, so it is a metal. The density of states at the Fermi level, averaged over about 0.1 eV, is 0.52 per eV per atom. Its spin polarisation is 99%, in favour of the majority spin. It is a half-metal: the minority spin has a gap of 0.25 eV, with the Fermi level 0.06 eV above the gap's lower edge."]}, "run_times": {"this_calculation": ["PBE single point, 22 runs (14 atoms): from 7 s (5×5×5 k-mesh, spin-polarised, light settings) to 36 s (4×4×4 k-mesh, spin-polarised, light settings) on 4 vCPUs (AMD EPYC), summing to 5.9 min.", "PBE single point (28 atoms, 64 k-points, spin-polarised, light settings): 14 s on 16 vCPUs (AMD EPYC).", "PBE relaxation, 2 runs (14 atoms, 6×6×6 k-mesh, spin-polarised): 6 s (6 steps) and 9 s (5 steps) on 16 vCPUs (AMD EPYC).", "PBE single point with band energies (14 atoms, 7×7×7 k-mesh, bands at 45 k-points, spin-polarised): 6 s on 16 vCPUs (AMD EPYC).", "PBE single point with band energies, 2 runs (14 atoms, 7×7×7 k-mesh, bands at 2 k-points, spin-polarised): 12 to 16 s each on 4 vCPUs (AMD EPYC).", "Together these used 35 vCPU-minutes."]}}